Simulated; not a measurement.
{"formula": "Pd4Pt3Au2", "space_group": "C2/m", "property": "plasma frequency and Fermi velocity", "method": {"name": "r²SCAN", "program": "The DFT code and BoltzTraP2 26.3.1", "known_error": "In our tests on 28 metals, its plasma frequencies missed the measured ones by 13% in the median and were mostly too high, most of all in the magnets Fe and FeSn, at 1.7 and 2.6 times the measured."}, "notes": ["BoltzTraP2 interpolated the bands from 3345 irreducible k-points. The sums over the Fermi surface are at 300 K, without spin–orbit coupling. The plasma frequency is Drude's, unscreened. All electrons are taken to have one mean free path λ, which isn't calculated. Correlations that make electrons heavier are left out.", "These are the figures of the magnetic order that is given, and can change much with that order."], "caution": "The crystal's structure or ground state is in some doubt; see the notes after the results.", "structure": {"cell": {"a": 14.55, "b": 2.776, "c": 7.697, "beta": 114.93}, "sites": [["Pd", "4i", 0.1859, 0, 0.3341], ["Pd", "4i", 0.4806, 0, 0.669], ["Pt", "2a", 0, 0, 0], ["Pt", "4i", 0.1458, 0, 0.6567], ["Au", "4i", 0.3343, 0, 0.0013]], "relaxed_in": "r²SCAN", "starting_structure": "a calculated one from the Alexandria database"}, "values": {"plasma_frequency_eV": 5.18, "rms_fermi_velocity_1e5_m_per_s": 3.63, "resistivity_times_mean_free_path_1e-16_ohm_m2": 8.13, "lowest_plasma_frequency_eV": 4.27, "highest_plasma_frequency_eV": 6.07, "resistivity_times_mean_free_path_along_best_axis_1e-16_ohm_m2": 5.74, "resistivity_times_mean_free_path_along_worst_axis_1e-16_ohm_m2": 12.9, "spin_polarisation_of_current_percent": 17}, "ground_state": {"method": "r²SCAN", "program": "dft", "energy_above_hull_meV_per_atom": 103, "magnetic_order": "ferromagnetic", "kind_of_order_is_decided_in_this_method": false}, "notes_on_the_results": {"notes": ["The plasma frequency is 6.07 eV along b, 5.04 at 2° from a and 4.27 at 2° from the normal to the ab plane, with a root mean square of 5.18.", "The resistivity times λ is 5.74 × 10⁻¹⁶ Ω m² along b, 8.54 at 2° from a and 12.9 at 2° from the normal to the ab plane, with a harmonic mean of 8.13.", "The mean plasma frequency is 3.97 eV for the majority spin and 3.33 eV for the minority spin, which add in squares. In these sums the two spins have 0.35 and 0.87 states per eV and atom, with root-mean-square velocities of 5.16 and 2.77 × 10⁵ m/s. With one relaxation time, the current's spin polarisation is 17%, in favour of the majority spin.", "The remaining notes are on the crystal's structure and ground state.", "The magnetic order is undecided, since the lowest states are too close to rank with confidence. DFT often gives a metal weak moments that the real one lacks, so this one's may not be real.", "The moments vanish in a run with spin–orbit coupling, so the magnetic order that is given may exist only without it."]}, "run_times": {"this_property": ["r²SCAN single point with band energies, 16 runs (9 atoms, 648 k-points, spin-polarised): from 19 s (bands at 380 k-points) to 55 s (bands at 418 k-points) on 16 vCPUs, summing to 8.9 min.", "BoltzTraP2, band interpolation and Boltzmann transport, 3 runs (9 atoms): from 40 s (29 bands, 152 irreducible k-points) to 53 s (31 bands, 1,139 irreducible k-points) on 4 vCPUs (AMD EPYC), summing to 2.2 min.", "BoltzTraP2, band interpolation and Boltzmann transport (9 atoms, 31 bands, 3,345 irreducible k-points): 1.7 min on 32 vCPUs (Intel Xeon).", "Together these used 3.4 vCPU-hours."]}}